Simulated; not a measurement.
{"material": "amorphous SiO₂/largely crystalline HfO₂ with an oxide layer of Ti, at 3.6×10¹⁴ cations/cm²", "family": "thinner and thicker dipole layers between amorphous silica and largely crystalline hafnia", "design": {"dopant": "Ti", "codopant": null, "share": 50, "cations": 4}, "added_cations_1e14_per_cm2": {"Ti": 3.63}, "method": "Learned potentials made this structure. NEP89 quenched the two films, and PET-MAD relaxed them, and then, with every mass set to 25 u, melted the middle of the stack at 5000 K, held it at 3200 K for 4.5 ps, cooled it to 1400 K in 9 ps and then to 100 K, and relaxed it. r²SCAN at 500 eV (PAW, Γ point, dipole correction) then relaxed it for up to 12 steps, towards 0.12 eV/Å. Atoms tagged 0 stayed where the potentials put them, and those tagged 2 moved as one body. The undoped stacks' and crystalline oxides' values were calculated beforehand in the DFT code, with the same PAW files. A threshold shift is the vacuum step of a blank, which is the same stack with a layer of HfO₂, less this stack's. The blank's layer has as many cations as this one. What HSE06 adds to the blank is taken from a blank with eight. No cell was tested for whether bonds still join the silica to the hafnia.", "check_against_measurements": "At this dose the method failed its check. With La, Al and Y, mean shifts from the blank were 0.165 V off, where predicting no shift gives 0.166, though the three came out in the measured order. From the stack with no layer, which wasn't the check's zero, they were 0.05 V off. The measured values were interpolated or scaled from other doses, and the other elements and quantities are unchecked at this one. Measured with Ti alone, in other stacks: about +0.25 V for 1 nm of its oxide (Maeng et al., Applied Physics Letters 96, 082905, 2010).", "limits": "There is no silicon channel, gate metal or fixed charge, and the layer was put at the interface by hand. The potentials have no explicit long-range electrostatics. PET-MAD's energies favour large dipoles more than r²SCAN's do, so it probably exaggerates differences between layers. The slab's free faces can set its gap. The melt's height is fixed by an assumed volume for each oxide, which the added thickness mostly repeats.", "note": "This is one small glass. Its step scatters from glass to glass by 0.6 to 1.2 V, depending on the layer, so only the mean of many is a prediction. A state's shares are as the DFT code divides it among the atoms, and another division would give other shares.", "zero_of_the_shifts": "The blank only adds HfO₂ to HfO₂, which should shift nothing, yet its vacuum step lies 0.21 ± 0.05 V from that of the stack with no layer, for an unknown cause. So the zero of these shifts is unsure by about that much, and those from the blank were mostly more negative than the measured ones. This layer's mean shift is negative from the blank and positive from the stack with no layer, so the calculation doesn't show which way it moves a threshold.", "threshold_shift_of_all_cells_V": {"mean": -0.083, "standard_error": 0.065, "cells": 126, "mean_from_the_stack_with_no_layer": 0.122}, "r2SCAN": {"vacuum_step_hafnia_less_silica_eV": -0.953, "slab_gap_eV": 3.241, "highest_filled_state_shares": {"O": 0.94, "Si": 0.0, "Hf": 0.05, "Ti": 0.0}, "lowest_empty_state_shares": {"O": 0.19, "Si": 0.01, "Hf": 0.01, "Ti": 0.79}, "threshold_shift_V": 0.628, "largest_force_left_eV_per_angstrom": 0.091, "dopants": {"Ti": {"effective_coordination_number": 4.14, "oxygen_bond_angstrom": 1.879, "share_of_its_oxygens_on_Si": 0.5, "share_of_its_oxygens_on_Hf": 0.44}}, "Si_O_Si_bridges": 43, "oxygens_on_one_Si": 10, "O_O_bonds": 0}, "structure_from_the_learned_potentials": {"cell_angstrom": [10.5, 10.5, 28.0], "elements": "O Si O O O O Si O O O Si O O O Si O O Si O Si O Si O O O Si O Si Si O Si Si O O O O Si O O O O O Si O O O O O Si Si Si Si O O O O O O O O Si O O Si Si Si O O Si O Si O Hf O O O Hf Hf Hf O O O Hf Hf O O O Hf Hf O O Hf O O O O Hf O O Hf Hf Hf O O O O O O Hf O Hf O O O O O Hf O Hf Hf O Hf O Hf O O O O O O Hf O Hf O O O O O Hf Hf O O O O Ti Ti O O O Ti O O Ti O O O", "tags": "101011110110010110111010100010111101110000100001001010100100000101101100222222211122122112121111122112221122211121212121212121212211221212111211111111111111", "positions_angstrom": [[5.95, 3.845, 12.527], [9.276, 6.598, 8.9], [1.564, 10.327, 10.776], [2.996, 5.014, 5.183], [8.312, 3.338, 10.365], [8.452, 9.442, 13.142], [9.893, 4.264, 15.568], [10.257, 0.631, 12.889], [1.563, 6.036, 6.914], [8.545, 6.129, 10.255], [1.056, 0.824, 11.987], [9.256, 2.443, 7.467], [2.486, 1.594, 8.907], [6.65, 7.697, 17.173], [8.118, 1.306, 7.356], [8.579, 0.68, 10.97], [3.961, 5.555, 12.137], [5.619, 5.34, 8.454], [3.749, 1.165, 11.074], [2.865, 0.397, 9.944], [1.922, 3.73, 17.058], [3.418, 9.474, 7.437], [3.123, 3.175, 12.946], [8.483, 7.932, 8.381], [5.041, 1.454, 13.285], [4.455, 5.193, 5.886], [5.246, 6.572, 5.523], [1.819, 4.564, 6.25], [6.278, 2.227, 12.574], [4.248, 5.209, 7.544], [3.581, 1.595, 12.63], [0.922, 3.584, 10.328], [4.648, 4.152, 17.436], [10.427, 4.615, 11.05], [0.328, 7.123, 8.846], [2.954, 7.684, 13.664], [8.681, 0.443, 12.588], [2.365, 4.252, 10.649], [0.644, 3.569, 8.754], [4.739, 2.2, 7.6], [10.146, 8.079, 6.472], [4.772, 8.794, 6.861], [9.333, 8.496, 14.19], [6.522, 4.073, 7.935], [7.016, 1.912, 6.322], [3.622, 9.763, 9.04], [6.17, 6.789, 7.982], [6.272, 1.852, 11.007], [5.922, 2.996, 6.844], [5.887, 7.631, 6.608], [7.677, 1.828, 10.236], [8.675, 8.676, 6.956], [2.254, 0.822, 13.116], [8.685, 10.321, 7.005], [0.854, 2.216, 11.173], [0.257, 4.085, 6.147], [2.465, 3.141, 6.771], [8.28, 5.008, 12.532], [2.119, 8.528, 7.29], [7.323, 1.287, 8.771], [10.026, 3.853, 7.6], [3.101, 0.407, 6.704], [5.366, 3.873, 5.584], [5.52, 5.261, 11.767], [0.922, 7.451, 7.353], [8.831, 4.744, 11.077], [6.094, 6.454, 12.745], [9.201, 5.213, 8.001], [2.7, 4.577, 12.183], [5.612, 5.272, 10.122], [3.167, 1.871, 7.452], [7.318, 8.254, 6.118], [9.668, 2.351, 21.288], [8.313, 9.355, 22.748], [3.063, 5.851, 22.758], [8.313, 5.85, 22.75], [9.681, 5.85, 21.281], [7.012, 4.098, 22.387], [9.681, 9.352, 21.279], [9.451, 5.873, 19.161], [9.377, 0.768, 17.249], [6.838, 9.44, 18.911], [1.766, 7.6, 22.388], [7.018, 7.601, 22.379], [1.343, 7.642, 16.965], [8.255, 0.615, 20.798], [5.863, 2.353, 22.816], [0.343, 2.259, 17.531], [7.983, 7.654, 18.69], [3.005, 4.093, 20.807], [8.409, 4.408, 15.026], [1.758, 0.603, 22.395], [0.386, 3.029, 15.244], [1.572, 9.29, 18.887], [6.931, 5.668, 18.545], [9.345, 9.386, 19.058], [5.405, 9.322, 17.406], [0.611, 2.351, 22.817], [5.534, 4.099, 21.003], [5.127, 2.11, 17.153], [3.016, 4.087, 18.715], [4.429, 5.851, 21.285], [0.285, 4.098, 21.005], [5.873, 5.856, 22.808], [8.312, 7.237, 14.468], [1.646, 2.294, 19.042], [3.017, 7.603, 20.804], [5.533, 0.605, 21.003], [4.416, 2.352, 21.294], [4.185, 2.247, 19.045], [2.708, 0.494, 18.705], [4.129, 5.901, 19.162], [5.874, 9.35, 22.809], [4.152, 9.319, 19.15], [5.544, 7.603, 20.991], [9.419, 2.399, 19.169], [7.012, 0.604, 22.386], [6.512, 0.547, 16.99], [4.428, 9.353, 21.287], [0.037, 9.443, 17.318], [3.054, 2.354, 22.776], [2.727, 7.603, 18.675], [8.256, 4.092, 20.799], [8.212, 4.127, 18.751], [0.622, 5.855, 22.812], [1.353, 0.573, 17.104], [3.062, 9.354, 22.759], [1.612, 5.81, 18.712], [0.285, 0.605, 21.004], [3.004, 0.615, 20.808], [5.381, 6.036, 17.25], [4.094, 7.616, 17.228], [1.76, 4.098, 22.394], [8.305, 2.353, 22.767], [9.785, 9.336, 15.461], [0.295, 7.602, 20.995], [5.937, 5.764, 15.254], [8.268, 7.603, 20.794], [7.919, 0.701, 18.571], [2.55, 3.815, 15.173], [3.238, 5.709, 15.241], [0.621, 9.348, 22.81], [4.015, 2.62, 15.518], [9.421, 7.523, 17.317], [1.617, 6.782, 14.306], [7.484, 5.74, 14.072], [4.011, 0.404, 17.165], [1.638, 5.142, 13.264], [7.664, 1.606, 13.205], [0.217, 6.217, 17.503], [9.674, 4.147, 17.235], [0.206, 7.761, 13.654], [4.672, 7.016, 14.251], [6.948, 2.628, 18.282], [0.321, 5.628, 15.601], [5.189, 8.41, 15.016]]}, "structure_after_r2SCAN": {"cell_angstrom": [10.5, 10.5, 28.0], "elements": "O Si O O O O Si O O O Si O O O Si O O Si O Si O Si O O O Si O Si Si O Si Si O O O O Si O O O O O Si O O O O O Si Si Si Si O O O O O O O O Si O O Si Si Si O O Si O Si O Hf O O O Hf Hf Hf O O O Hf Hf O O O Hf Hf O O Hf O O O O Hf O O Hf Hf Hf O O O O O O Hf O Hf O O O O O Hf O Hf Hf O Hf O Hf O O O O O O Hf O Hf O O O O O Hf Hf O O O O Ti Ti O O O Ti O O Ti O O O", "tags": "101011110110010110111010100010111101110000100001001010100100000101101100222222211122122112121111122112221122211121212121212121212211221212111211111111111111", "positions_angstrom": [[5.944, 3.88, 12.538], [9.276, 6.598, 8.9], [1.57, 10.349, 10.783], [2.996, 5.014, 5.183], [8.329, 3.366, 10.314], [8.457, 9.487, 13.086], [9.912, 4.355, 15.47], [10.279, 0.673, 12.89], [1.563, 6.036, 6.914], [8.547, 6.148, 10.25], [1.08, 0.854, 11.995], [9.256, 2.443, 7.467], [2.486, 1.594, 8.907], [6.644, 7.782, 17.083], [8.118, 1.306, 7.356], [8.602, 0.732, 10.959], [3.982, 5.564, 12.07], [5.619, 5.34, 8.454], [3.783, 1.15, 11.06], [2.872, 0.4, 9.944], [1.929, 3.808, 16.955], [3.418, 9.474, 7.437], [3.163, 3.196, 12.859], [8.483, 7.932, 8.381], [5.076, 1.467, 13.262], [4.455, 5.193, 5.886], [5.246, 6.572, 5.523], [1.819, 4.564, 6.25], [6.301, 2.27, 12.569], [4.248, 5.209, 7.544], [3.616, 1.611, 12.607], [0.923, 3.601, 10.323], [4.64, 4.242, 17.34], [10.428, 4.632, 11.044], [0.328, 7.123, 8.846], [2.95, 7.712, 13.468], [8.704, 0.497, 12.573], [2.377, 4.27, 10.569], [0.644, 3.569, 8.754], [4.739, 2.2, 7.6], [10.146, 8.079, 6.472], [4.772, 8.794, 6.861], [9.358, 8.531, 14.101], [6.522, 4.073, 7.935], [7.016, 1.912, 6.322], [3.622, 9.763, 9.04], [6.17, 6.789, 7.982], [6.289, 1.91, 10.999], [5.922, 2.996, 6.844], [5.887, 7.631, 6.608], [7.688, 1.861, 10.222], [8.675, 8.676, 6.956], [2.286, 0.86, 13.113], [8.685, 10.321, 7.005], [0.88, 2.247, 11.182], [0.257, 4.085, 6.147], [2.465, 3.141, 6.771], [8.234, 5.014, 12.49], [2.119, 8.528, 7.29], [7.323, 1.287, 8.771], [10.026, 3.853, 7.6], [3.101, 0.407, 6.704], [5.366, 3.873, 5.584], [5.547, 5.284, 11.747], [0.922, 7.451, 7.353], [8.831, 4.758, 11.058], [6.098, 6.508, 12.69], [9.201, 5.213, 8.001], [2.73, 4.587, 12.098], [5.637, 5.271, 10.106], [3.167, 1.871, 7.452], [7.318, 8.254, 6.118], [9.667, 2.434, 21.187], [8.312, 9.438, 22.648], [3.061, 5.934, 22.657], [8.311, 5.933, 22.649], [9.679, 5.933, 21.18], [7.01, 4.181, 22.286], [9.679, 9.435, 21.179], [9.468, 5.95, 19.06], [9.381, 0.837, 17.137], [6.85, 9.53, 18.806], [1.765, 7.683, 22.287], [7.016, 7.684, 22.279], [1.336, 7.723, 16.923], [8.253, 0.698, 20.697], [5.862, 2.436, 22.715], [0.351, 2.334, 17.437], [7.99, 7.739, 18.59], [3.003, 4.176, 20.706], [8.408, 4.484, 14.971], [1.757, 0.686, 22.294], [0.396, 3.12, 15.122], [1.582, 9.388, 18.796], [6.952, 5.748, 18.446], [9.35, 9.467, 18.955], [5.415, 9.415, 17.314], [0.609, 2.434, 22.717], [5.532, 4.181, 20.902], [5.14, 2.2, 17.052], [3.017, 4.173, 18.616], [4.427, 5.934, 21.185], [0.283, 4.181, 20.904], [5.871, 5.939, 22.707], [8.315, 7.299, 14.42], [1.647, 2.386, 18.944], [3.016, 7.686, 20.703], [5.531, 0.688, 20.903], [4.415, 2.435, 21.194], [4.19, 2.332, 18.943], [2.72, 0.586, 18.606], [4.139, 5.994, 19.059], [5.872, 9.432, 22.709], [4.157, 9.405, 19.047], [5.542, 7.686, 20.891], [9.42, 2.478, 19.061], [7.01, 0.687, 22.286], [6.524, 0.634, 16.888], [4.426, 9.436, 21.187], [0.059, 9.52, 17.228], [3.053, 2.437, 22.675], [2.729, 7.691, 18.582], [8.254, 4.175, 20.698], [8.226, 4.207, 18.653], [0.62, 5.937, 22.711], [1.366, 0.662, 17.007], [3.061, 9.437, 22.659], [1.627, 5.876, 18.615], [0.283, 0.688, 20.904], [3.002, 0.698, 20.708], [5.38, 6.126, 17.189], [4.091, 7.7, 17.128], [1.758, 4.181, 22.293], [8.304, 2.436, 22.666], [9.876, 9.371, 15.347], [0.294, 7.685, 20.894], [5.915, 5.85, 15.18], [8.267, 7.686, 20.693], [7.931, 0.789, 18.465], [2.555, 3.898, 15.081], [3.204, 5.805, 15.119], [0.619, 9.431, 22.71], [4.035, 2.721, 15.41], [9.414, 7.594, 17.213], [1.616, 6.818, 14.131], [7.468, 5.807, 14.036], [4.022, 0.501, 17.064], [1.643, 5.148, 13.152], [7.695, 1.665, 13.191], [0.218, 6.289, 17.422], [9.7, 4.238, 17.134], [0.189, 7.784, 13.492], [4.649, 7.094, 14.155], [6.96, 2.726, 18.166], [0.329, 5.724, 15.497], [5.147, 8.501, 14.895]]}, "run_times": ["melt and quench of 2 cells with the learned potential PET-MAD, 64 runs (156 atoms): 2,020 to 5,730 s each on 4 vCPUs (AMD EPYC, Intel Xeon).", "r²SCAN relaxation, 128 runs (156 atoms): 102 to 724 s each on 16 vCPUs (AMD EPYC, Intel Xeon).", "HSE06 single point, 4 runs (156 atoms): 364 to 575 s each on 16 vCPUs (AMD EPYC)."]}